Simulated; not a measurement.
{"what": "The passage of one Zr atom through monolayer 1T-PtS₂ with one S vacancy in the upper face.", "series": ["Metals through monolayer 1T-PtS₂ with one S vacancy in the upper face (the metal changes)", "Zr through openings in monolayer 1T-PtS₂ (the opening changes)", "Zr through sheets with one chalcogen vacancy in the upper face (the sheet changes)"], "method": "Plane-wave PAW DFT in our DFT code, with a smooth cutoff about 570 eV, Gaussian smearing of 0.01 eV, a dipole correction and a search for lower electronic states at each minimum and top. Structures, and every value that names no other method, are from r²SCAN+rVV10 on Γ alone, at its own lattice constant. The values of HSE06+rVV10, rev-vdW-DF2, RPBE are single points at those structures, and not their own minima or saddles. HSE06's rVV10 has our DFT code's own fitted damping. RPBE has no dispersion. Each value under energies includes the change that r²SCAN+rVV10 gave on a Γ-centred 3×3 k-mesh. The periodic cell is neutral, with one guest, and the sheet free-standing, with no substrate, metal film or field. Energies are static, with no zero-point or thermal terms, and with collinear spin and no spin–orbit coupling.", "search": "The learned potential PET-MAD-S 1.6 proposed the structures: it dropped the atom on up to ten spots of each face (or of one, where they're alike) and put it at 16 random places in the sheet, all within 2.6 Å of the defect's middle, and relaxed 7 ways through, of which 2 had their minima relaxed in DFT. The minima and tops given here were then relaxed in r²SCAN+rVV10, with every atom free and the cell fixed, the tops by a climbing elastic band. The atom was also dropped into the widest channel in r²SCAN+rVV10 itself. The path is the lowest over all those hops, which may be joined through copies by symmetry. Hops that looked far lower than the highest weren't climbed. No search was made for a path on which one of the sheet's atoms goes on in the guest's place, so a lower route may exist.", "lab_check": "The barriers are unchecked, as we found no measured one for a metal's passage through a known opening. Against related measurements, mostly on supported sheets or bulk crystals, r²SCAN+rVV10 missed two of our marks. Taking a top under the free atom's energy plus 0.3 eV as passable, it gave 4 of 5 reported outcomes (3 of them inferred with DFT's help), but not the only one that was blocked, Au at bilayer silica. For K on graphene it gave a binding 46% (0.46 eV) stronger, and a height just over 7% lower, than those on graphite, against marks of 25% and 7%. It met our marks on 6 bond lengths in graphene's holes (1.2% off on average; 4 are EXAFS fits of N-doped carbon powders) and on adatoms' sites and magnetism (5 of 6 right, but not Co's site).", "known_errors": "The search can miss a lower path or minimum. A second one, with other random starts and twice the effort, moved 5 of 58 random cases' barriers by over 0.1 eV: one down by 0.4 eV (53%), and four up by 8 to 14%. Another learned potential led DFT to a barrier over 0.1 eV lower in 2 of 27 (by 4 to 5%), and to such a deeper minimum in 1 of 28 (by 7% of its binding). Cells about twice as large moved 10 barriers by 0.05 eV on average (1.5% of their mean, but 45% of the smallest), and their binding energies by up to 7%, though the cases that depend most on the k-mesh weren't among them. In 4 cases VASP, on the same structures, differed by up to 0.02 eV in the barrier (at most 8%) and up to 0.13 eV in the binding energy (29% of that one).", "definitions": "A minimum counts if the guest has pulled none of the sheet's atoms from its place and lies within 3.4 Å of the defect's axis, or else only where no other was found. A landing is the lowest such one that an atom dropped from that side relaxed into, which can lie within the sheet, or at which the proposed paths stopped at over 1.8 Å from the middle on that side, if the way from there has the same top. A barrier is the path's top over that landing, so it leaves out the energy to get away again afterwards. The binding energy is the free atom's and the empty sheet's, less that of the deepest minimum that counts, which needn't lie on the path. A height is over the sheet's middle plane, as that lies about the atom. The solid metal is hcp Zr.", "empty_sheet": {"cell": "Pt16S31", "unstrained_lattice_constant_A": 3.524, "faces_are_alike": false, "widest_straight_channel_radius_to_the_nuclei_A": 1.98, "cell_moment_muB": {"r²SCAN+rVV10": 0.0, "HSE06+rVV10": 0.0, "rev-vdW-DF2": 0.0, "RPBE": 0.0}, "highest_filled_and_lowest_empty_level_from_the_upper_vacuum_eV": {"r²SCAN+rVV10": [-6.29, -5.02], "HSE06+rVV10": [-6.51, -4.86]}, "about": "This is the lowest form that was found from starts near the plain cut. One whose atoms have hopped to other sites could be lower.", "largest_move_as_the_opening_relaxed_A": 0.09}, "free_atom_moment_muB": {"r²SCAN+rVV10": 4.0, "HSE06+rVV10": 4.0, "rev-vdW-DF2": 2.0, "RPBE": 2.0}, "outcome": "A trap lies on the path, out of which the atom has to climb about 4.7 eV in r²SCAN+rVV10, more than the barrier from above. On the way from below the atom meets a trap, out of which it has to climb about 3.7 eV in r²SCAN+rVV10, more than the barrier from that side. In r²SCAN+rVV10 the cell's moment is 0 μB at the upper landing and 4 at the top, so the barrier assumes that the spin changes freely on the way. In its deepest minimum the guest has taken the site of one Pt, which it has pushed 2.0 Å away. That minimum still counts, as that atom keeps at least half of its bonds.", "energies": {"barrier_from_above_eV": {"r²SCAN+rVV10": 2.83, "HSE06+rVV10": 2.94, "rev-vdW-DF2": 2.61, "RPBE": 2.37}, "barrier_from_below_eV": {"r²SCAN+rVV10": 0.35, "HSE06+rVV10": 0.42, "rev-vdW-DF2": 0.24, "RPBE": 0.19}, "binding_energy_eV": {"r²SCAN+rVV10": 7.68, "HSE06+rVV10": 7.95, "rev-vdW-DF2": 7.89, "RPBE": 7.04}, "top_over_the_free_atom_eV": {"r²SCAN+rVV10": -4.36, "HSE06+rVV10": -4.63, "rev-vdW-DF2": -4.57, "RPBE": -3.76}, "top_over_the_deepest_minimum_eV": {"r²SCAN+rVV10": 3.31, "HSE06+rVV10": 3.32, "rev-vdW-DF2": 3.32, "RPBE": 3.29}, "deepest_minimum_over_the_solid_metal_eV": {"r²SCAN+rVV10": -1.72}, "top_over_the_solid_metal_eV": {"r²SCAN+rVV10": 1.6}, "deepest_minimum_over_an_adatom_on_the_perfect_sheet_eV": {"r²SCAN+rVV10": -2.2, "HSE06+rVV10": -2.09, "rev-vdW-DF2": -2.16, "RPBE": -2.22}, "top_over_an_adatom_on_the_perfect_sheet_eV": {"r²SCAN+rVV10": 1.11, "HSE06+rVV10": 1.23, "rev-vdW-DF2": 1.16, "RPBE": 1.06}}, "agreement": {"barrier_from_above": "The 4 functionals span 0.57 eV (20% of r²SCAN+rVV10's value), and agree on the sign.", "binding_energy": "The 4 functionals span 0.91 eV (12% of r²SCAN+rVV10's value), and agree on the sign.", "top_over_the_free_atom": "The 4 functionals span 0.87 eV (20% of r²SCAN+rVV10's value), and agree on the sign."}, "landing_from_above": {"height_A": 1.34, "nearest_neighbours_A": {"Pt": [2.5, 2.5, 2.5]}, "guest_hirshfeld_moment_muB": 0.0, "guest_bader_charge_e": 1.76, "largest_move_of_a_sheet_atom_A": 0.27, "cell_moment_muB": {"r²SCAN+rVV10": 0.0, "HSE06+rVV10": 0.0, "rev-vdW-DF2": 0.0, "RPBE": 0.0}, "highest_filled_and_lowest_empty_level_from_the_upper_vacuum_eV": {"r²SCAN+rVV10": [-5.97, -4.16], "HSE06+rVV10": [-6.34, -3.95]}}, "landing_from_below": {"height_A": -2.32, "nearest_neighbours_A": {"S": [2.36, 2.37, 2.37], "Pt": [3.02, 3.02, 3.03]}, "guest_hirshfeld_moment_muB": 0.91, "guest_bader_charge_e": 1.63, "largest_move_of_a_sheet_atom_A": 0.26, "cell_moment_muB": {"r²SCAN+rVV10": 4.0, "HSE06+rVV10": 4.0, "rev-vdW-DF2": 0.0, "RPBE": 0.0}, "highest_filled_and_lowest_empty_level_from_the_upper_vacuum_eV": {"r²SCAN+rVV10": [-5.45, -5.15], "HSE06+rVV10": [-5.61, -5.03]}}, "deepest_minimum": {"height_A": 0.3, "nearest_neighbours_A": {"Pt": [2.43, 2.97, 3.17], "S": [2.54, 2.56, 2.6, 2.79]}, "guest_hirshfeld_moment_muB": 0.0, "guest_bader_charge_e": 2.03, "sheet_bonds_opened": ["Pt–S from 2.34 to 2.99 Å", "Pt–S from 2.39 to 3.51 Å", "Pt–S from 2.39 to 3.99 Å"], "largest_move_of_a_sheet_atom_A": 2.02, "cell_moment_muB": {"r²SCAN+rVV10": 0.0, "HSE06+rVV10": 0.0, "rev-vdW-DF2": 0.0, "RPBE": 0.0}, "highest_filled_and_lowest_empty_level_from_the_upper_vacuum_eV": {"r²SCAN+rVV10": [-6.15, -5.23], "HSE06+rVV10": [-6.49, -5.14]}}, "top_of_the_path": {"height_A": -2.19, "nearest_neighbours_A": {"S": [2.34, 2.37, 2.38], "Pt": [2.92, 2.94, 3.02]}, "guest_hirshfeld_moment_muB": 0.7, "guest_bader_charge_e": 1.7, "sheet_bonds_opened": ["Pt–S from 2.34 to 2.85 Å"], "largest_move_of_a_sheet_atom_A": 0.52, "cell_moment_muB": {"r²SCAN+rVV10": 4.0, "HSE06+rVV10": 4.0, "rev-vdW-DF2": 4.0, "RPBE": 4.0}, "highest_filled_and_lowest_empty_level_from_the_upper_vacuum_eV": {"r²SCAN+rVV10": [-5.48, -5.14], "HSE06+rVV10": [-5.68, -4.97]}, "energy_of_bending_the_sheet_alone_eV": 1.55}, "lower_minimum_with_an_atom_of_the_sheet_out_of_its_place": {"under_the_deepest_that_counts_eV": 1.56, "height_A": -0.2, "from_the_axis_A": 2.29, "nearest_neighbours_A": {"S": [2.52, 2.54, 2.54, 2.62, 2.62], "Pt": [2.58]}, "sheet_bonds_opened": ["Pt–S from 2.34 to 3.44 Å", "Pt–S from 2.39 to 3.52 Å", "Pt–S from 2.40 to 5.10 Å", "Pt–S from 2.34 to 3.44 Å", "Pt–S from 2.39 to 3.52 Å"], "sheet_bonds_made": ["Pt–Pt from 3.43 to 2.56 Å", "Pt–Pt from 3.43 to 2.56 Å"]}, "path": {"about": "From above to below, in r²SCAN+rVV10, without the finer mesh. Energies count from the landing from above, and the images' include the smearing's entropy.", "steps": [{"minimum_eV": 0.0, "height_A": 1.34, "nearest_neighbours_A": {"Pt": [2.5, 2.5, 2.5]}}, {"hop": "climbed", "top_eV": 1.8, "images_height_A": [1.34, 1.3, 0.89, 0.63, 0.22, 0.18, -0.1, -0.41], "images_eV": [0.0, 0.53, 1.6, 1.8, 1.07, 0.62, -0.06, -0.68], "images_cell_moment_muB": [0, 0, 0, 0, 0, 0, 0, 0]}, {"minimum_eV": -0.68, "height_A": -0.41, "nearest_neighbours_A": {"Pt": [2.44], "S": [2.45, 2.45, 2.48]}}, {"hop": "not climbed, as it looked far lower than the highest"}, {"minimum_eV": -1.91, "height_A": -0.2, "nearest_neighbours_A": {"S": [2.52, 2.54, 2.55, 2.61, 2.63], "Pt": [2.58]}}, {"hop": "climbed", "top_eV": 2.81, "images_height_A": [-0.2, -0.98, -0.77, -0.77, -0.82, -1.78, -1.89, -2.19, -2.32], "images_eV": [-1.91, -0.92, -0.29, -0.3, -1.37, 0.06, 2.36, 2.81, 2.63], "images_cell_moment_muB": [0.0, 0.0, 0.0, 0.0, 0.0, 0.0, 2.0, 4.0, 4.0], "its_dips_relaxed": [{"minimum_eV": -1.91, "height_A": -0.19, "nearest_neighbours_A": {"S": [2.52, 2.54, 2.55, 2.62, 2.63], "Pt": [2.58]}}]}, {"minimum_eV": 2.63, "height_A": -2.32, "nearest_neighbours_A": {"S": [2.36, 2.37, 2.37], "Pt": [3.02, 3.02, 3.03]}}], "crosses_this_far_from_the_axis_A": 1.3}, "structures": {"about": "Cartesian positions in Å, from r²SCAN+rVV10, of the guest and of 24 of the sheet's atoms about its way.", "cell": [[14.094, 0.0, 0.0], [-7.047, 12.206, 0.0], [0.0, 0.0, 16.0]], "empty": ["Pt -1.71 0.99 -0.07", "S -1.75 -1.01 -1.29", "Pt -3.51 4.05 0.02", "S -1.72 3.00 1.23", "S -3.53 2.04 -1.23", "Pt 0.00 -1.98 -0.07", "S 1.73 -2.99 1.23", "S 0.00 -4.08 -1.23", "Pt 1.71 0.99 -0.07", "S 3.46 -0.01 1.23", "S 1.75 -1.01 -1.29", "Pt 0.00 4.06 -0.02", "S 1.72 3.00 1.23", "S 0.00 2.02 -1.29", "S -1.77 5.08 -1.25", "Pt 3.51 -2.03 -0.02", "Pt 3.51 4.05 0.02", "S 3.53 2.04 -1.23", "S 1.77 5.08 -1.25", "Pt -5.26 1.01 0.02", "S -3.46 -0.01 1.23", "S -5.28 -1.01 -1.25", "Pt -3.51 -2.03 -0.02", "S -1.73 -2.99 1.23"], "landing_from_above": ["Zr 0.00 0.00 1.31", "Pt -1.80 1.04 -0.07", "S -1.76 -1.02 -1.26", "Pt -3.54 4.08 0.02", "S -1.75 3.03 1.25", "S -3.73 2.15 -1.37", "Pt 0.00 -2.08 -0.07", "S 1.74 -3.03 1.25", "S 0.00 -4.31 -1.37", "Pt 1.81 1.04 -0.07", "S 3.50 0.01 1.25", "S 1.76 -1.02 -1.26", "Pt 0.00 4.07 0.00", "S 1.75 3.03 1.25", "S 0.00 2.03 -1.26", "S -1.77 5.09 -1.23", "Pt 3.53 -2.04 0.00", "Pt 3.54 4.08 0.02", "S 3.73 2.15 -1.37", "S 1.77 5.09 -1.23", "Pt -5.30 1.03 0.02", "S -3.50 0.01 1.25", "S -5.29 -1.01 -1.23", "Pt -3.53 -2.04 0.00", "S -1.74 -3.03 1.25"], "landing_from_below": ["Zr 0.00 0.01 -2.38", "Pt -1.74 1.00 -0.12", "S -1.82 -1.05 -1.28", "Pt -3.53 4.07 0.01", "S -1.76 2.98 1.21", "S -3.72 2.15 -1.37", "Pt 0.00 -2.00 -0.11", "S 1.69 -3.01 1.21", "S 0.00 -4.30 -1.37", "Pt 1.74 1.00 -0.12", "S 3.46 0.04 1.21", "S 1.81 -1.05 -1.28", "Pt 0.00 4.10 0.01", "S 1.76 2.98 1.20", "S 0.00 2.11 -1.30", "S -1.77 5.11 -1.22", "Pt 3.55 -2.05 0.02", "Pt 3.53 4.07 0.01", "S 3.72 2.15 -1.37", "S 1.77 5.11 -1.22", "Pt -5.29 1.03 0.01", "S -3.46 0.04 1.21", "S -5.31 -1.03 -1.21", "Pt -3.55 -2.05 0.02", "S -1.69 -3.01 1.21"], "deepest_minimum": ["Zr 0.13 -1.50 0.24", "Pt -1.70 1.07 0.01", "S -1.85 -0.92 -1.28", "Pt -3.53 4.07 0.09", "S -1.73 3.05 1.31", "S -3.58 2.05 -1.15", "Pt 0.61 -2.50 -1.92", "S 1.78 -3.10 1.33", "S -0.02 -4.60 -1.56", "Pt 1.62 1.05 -0.06", "S 3.38 0.02 1.26", "S 2.08 -0.76 -1.61", "Pt -0.02 4.11 0.04", "S 1.67 2.99 1.28", "S -0.05 2.12 -1.27", "S -1.79 5.11 -1.18", "Pt 3.48 -2.00 0.00", "Pt 3.49 4.08 0.11", "S 3.56 2.10 -1.20", "S 1.76 5.12 -1.18", "Pt -5.28 1.02 0.12", "S -3.44 0.03 1.32", "S -5.29 -1.00 -1.14", "Pt -3.52 -2.00 0.06", "S -1.72 -3.01 1.28"], "top_of_the_path": ["Zr -0.05 0.10 -2.34", "Pt -1.78 0.97 -0.16", "S -1.86 -1.07 -1.34", "Pt -3.52 4.05 0.02", "S -1.72 2.93 1.16", "S -3.68 2.10 -1.32", "Pt -0.03 -2.01 -0.17", "S 1.66 -2.98 1.18", "S -0.01 -4.31 -1.36", "Pt 1.79 1.04 -0.25", "S 3.40 0.06 1.17", "S 1.81 -1.06 -1.42", "Pt 0.00 4.08 0.01", "S 1.76 2.94 1.15", "S 0.27 2.30 -1.63", "S -1.77 5.11 -1.21", "Pt 3.53 -2.04 0.03", "Pt 3.54 4.07 0.01", "S 3.79 2.18 -1.40", "S 1.78 5.14 -1.21", "Pt -5.28 1.01 0.06", "S -3.47 0.03 1.27", "S -5.32 -1.06 -1.13", "Pt -3.57 -2.06 0.12", "S -1.67 -3.00 1.23"]}, "run_times": ["relaxation with r²SCAN+rVV10 in our DFT code (3 atoms): 8 s on 8 vCPUs (AMD EPYC).", "starting structures, relaxed by the learned potential PET-MAD-S 1.6 (47 atoms): 30 s on 4 vCPUs (AMD EPYC).", "r²SCAN+rVV10 relaxations in our DFT code, with searches for lower electronic states, 26 runs (47 to 48 atoms): 68 to 1,034 s each on 16 vCPUs (AMD EPYC, AMD EPYC 9755, Intel Xeon).", "a search for resting places and paths, by the learned potential PET-MAD-S 1.6 (48 atoms): 737 s on 8 vCPUs (AMD EPYC).", "r²SCAN+rVV10 climbing elastic band in our DFT code, with a search for lower electronic states at its top, 4 runs (48 atoms): 337 to 3,098 s each on 16 vCPUs (AMD EPYC, Intel Xeon).", "single points in our DFT code, with searches for lower electronic states, by r²SCAN+rVV10, rev-vdW-DF2, RPBE, 6 runs (1 to 48 atoms): 162 to 2,011 s each on 16 vCPUs (AMD EPYC, AMD EPYC 9755, Intel Xeon).", "HSE06+rVV10 single point in our DFT code, started from r²SCAN+rVV10's, with searches for lower electronic states, 4 runs (48 atoms): 31 to 77 s each on one H100.", "single points in our DFT code, with searches for lower electronic states, by r²SCAN+rVV10 (47 atoms): 187 s on 16 vCPUs (Intel Xeon).", "HSE06+rVV10 single point in our DFT code, started from r²SCAN+rVV10's, with searches for lower electronic states, 2 runs (1 to 47 atoms): 23 to 29 s each on one H200.", "r²SCAN+rVV10 single points of the free atom in our DFT code, from 2 starts of its spin, with searches for lower electronic states (1 atoms): 319 s on 8 vCPUs (Intel Xeon).", "rev-vdW-DF2 single points of the free atom in our DFT code, from 2 starts of its spin, with searches for lower electronic states (1 atoms): 199 s on 8 vCPUs (AMD EPYC).", "RPBE single points of the free atom in our DFT code, from 2 starts of its spin, with searches for lower electronic states (1 atoms): 49 s on 8 vCPUs (AMD EPYC).", "HSE06+rVV10 single points of the free atom in our DFT code, from 2 starts of its spin, with searches for lower electronic states (1 atoms): 359 s on 8 vCPUs (AMD EPYC).", "r²SCAN+rVV10 relaxation of the solid metal in our DFT code (2 atoms): 12 s on 8 vCPUs (AMD EPYC)."]}